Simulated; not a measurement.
{"material": "amorphous Mg₀.₈Si₀.₂O₁.₂ on GaN", "family": "amorphous insulators on GaN and silicon carbide", "design": {"channel": "GaN", "host": "Mg", "guest": "Si", "share": 0.2, "nitrogen": 0}, "what": "one periodic stack of amorphous Mg₀.₈Si₀.₂O₁.₂ and GaN(0001), with two interfaces", "formula": "Ga120Mg48H18N120O81Si12", "method": "Quenched from the melt with the learned potential PET-MAD, and partly relaxed in r²SCAN with the channel's inner planes held. The barriers use this stack's line-up, HSE06 edges for the channel, and dielectric-dependent PBE0 edges for the vibrating glass. The channel is two mirrored halves, whose backs are capped with hydrogen and face each other across a gap.", "check_against_measurements": {"summary": "Barriers for holes were compared with 18 photoemission values from three groups, mostly of simple oxides on GaN. A change of insulator within one group's values was 0.63 eV off, against 1.03 eV for predicting no change, but among the metal oxides alone it was hardly better than predicting no change. Barriers for electrons failed the same check (1.6 eV off, no better than no change), and oxynitrides, the interface's own dipole and the other properties are unchecked.", "properties": {"barrier for holes": {"bar": "missed, with an error in a change of 0.63 eV, where 0.5 was allowed and predicting no change gives 1.03", "least_change_taken_as_resolved": "0.65 eV"}}, "failed": {"barrier for electrons": "an error in a change of 1.63 eV, against a bar of 0.50 and 1.60 for predicting no change"}}, "known_limit": "Against 12 measured cases on GaN and SiC, ten of this method's conduction edges were within about 0.8 eV, as often high as low. MgO's was about 3 eV too low, and that of an oxide of Al and Ti 1.5 eV too high. So a change in the barrier for electrons between insulators was no better than predicting none.", "caveats": ["By our own rule, a cell is partly crystallised if its cations' strongest Bragg peak is over half a perfect crystal's. Glassy ones have 0.15 to 0.4 of it, and some lie between.", "The hybrid's gaps of these glasses can miss those of real films by about 2 eV either way. Silica's is 9.9 eV against a measured 8.9 (Afanas'ev and Stesmans, 2000), and MgO's barriers on GaN are 2.3 eV for holes and 0.1 for electrons, against a measured 1.2 and 2.8 (Supardan and colleagues, 2019)."], "why_null": "On GaN, this method put the conduction edge about 3 eV too low for MgO, and 1.5 eV too high for an oxide of Al and Ti, so it gives no barrier for electrons for insulators like those.", "against_photoemission": "This very pair wasn't compared. In the check's MgO on GaN, the insulator's conduction edge over the channel's valence edge is 2.91 eV below one group's measured value, and the barrier for holes is 1.12 eV above one group's measured value. This design may miss by another amount.", "quench_ps": 13.8, "partly_crystallised": false, "strongest_bragg_peak_of_the_cations": 0.338, "barriers_ev": {"electrons": null, "holes": 1.53}, "r2scan_gap_at_one_k_point_ev": 1.873, "largest_force_left_ev_angstrom": 0.13, "structure_from_learned_potential": {"lattice_angstrom": [[9.567, 5.524, 0.0], [-9.567, 5.524, 0.0], [0.0, 0.0, 46.361]], "sites_fractional": [["Ga", 0.0012, 0.4997, 0.6031], ["Ga", 0.1652, 0.8357, 0.6048], ["Ga", 0.0015, 0.0046, 0.6067], ["Ga", 0.1704, 0.3348, 0.6048], ["Ga", 0.3331, 0.6669, 0.6038], ["Ga", 0.3357, 0.1686, 0.6048], ["Ga", 0.5001, 0.5022, 0.6056], ["Ga", 0.6663, 0.8348, 0.6054], ["Ga", 0.5002, 0.9984, 0.605], ["Ga", 0.6681, 0.3349, 0.6044], ["Ga", 0.8348, 0.663, 0.6042], ["Ga", 0.8287, 0.1623, 0.6054], ["N", 0.1645, 0.668, 0.5908], ["N", 0.3348, 0.0001, 0.5916], ["N", 0.168, 0.167, 0.5911], ["N", 0.3345, 0.5001, 0.5904], ["N", 0.501, 0.8337, 0.5907], ["N", 0.5028, 0.3363, 0.5914], ["N", 0.6699, 0.6691, 0.5925], ["N", 0.8337, 0.0003, 0.5917], ["N", 0.6661, 0.1675, 0.5916], ["N", 0.8344, 0.4989, 0.5902], ["N", 0.9972, 0.8344, 0.5919], ["N", 0.9978, 0.3298, 0.5922], ["Ga", 0.1667, 0.6672, 0.5488], ["Ga", 0.3338, 0.0001, 0.5492], ["Ga", 0.1667, 0.1664, 0.5492], ["Ga", 0.3336, 0.4998, 0.5488], ["Ga", 0.5003, 0.8335, 0.5489], ["Ga", 0.5002, 0.3338, 0.5492], ["Ga", 0.6669, 0.6671, 0.5495], ["Ga", 0.8338, 0.9999, 0.5494], ["Ga", 0.6667, 0.1667, 0.5491], ["Ga", 0.8333, 0.4999, 0.5484], ["Ga", 0.9997, 0.834, 0.5494], ["Ga", 0.9997, 0.3323, 0.5493], ["N", 0.0, 0.5, 0.5354], ["N", 0.1667, 0.8333, 0.5354], ["N", 0.0, 0.0, 0.5354], ["N", 0.1667, 0.3333, 0.5354], ["N", 0.3333, 0.6667, 0.5354], ["N", 0.3333, 0.1667, 0.5354], ["N", 0.5, 0.5, 0.5354], ["N", 0.6667, 0.8333, 0.5354], ["N", 0.5, 0.0, 0.5354], ["N", 0.6667, 0.3333, 0.5354], ["N", 0.8333, 0.6667, 0.5354], ["N", 0.8333, 0.1667, 0.5354], ["Ga", 0.0, 0.5, 0.4932], ["Ga", 0.1667, 0.8333, 0.4932], ["Ga", 0.0, 0.0, 0.4932], ["Ga", 0.1667, 0.3333, 0.4932], ["Ga", 0.3333, 0.6667, 0.4932], ["Ga", 0.3333, 0.1667, 0.4932], ["Ga", 0.5, 0.5, 0.4932], ["Ga", 0.6667, 0.8333, 0.4932], ["Ga", 0.5, 0.0, 0.4932], ["Ga", 0.6667, 0.3333, 0.4932], ["Ga", 0.8333, 0.6667, 0.4932], ["Ga", 0.8333, 0.1667, 0.4932], ["N", 0.1667, 0.6667, 0.4793], ["N", 0.3333, 1.0, 0.4793], ["N", 0.1667, 0.1667, 0.4793], ["N", 0.3333, 0.5, 0.4793], ["N", 0.5, 0.8333, 0.4793], ["N", 0.5, 0.3333, 0.4793], ["N", 0.6667, 0.6667, 0.4793], ["N", 0.8333, 1.0, 0.4793], ["N", 0.6667, 0.1667, 0.4793], ["N", 0.8333, 0.5, 0.4793], ["N", 0.0, 0.8333, 0.4793], ["N", 1.0, 0.3333, 0.4793], ["Ga", 0.1667, 0.6667, 0.4371], ["Ga", 0.3333, 1.0, 0.4371], ["Ga", 0.1667, 0.1667, 0.4371], ["Ga", 0.3333, 0.5, 0.4371], ["Ga", 0.5, 0.8333, 0.4371], ["Ga", 0.5, 0.3333, 0.4371], ["Ga", 0.6667, 0.6667, 0.4371], ["Ga", 0.8333, 1.0, 0.4371], ["Ga", 0.6667, 0.1667, 0.4371], ["Ga", 0.8333, 0.5, 0.4371], ["Ga", 0.0, 0.8333, 0.4371], ["Ga", 1.0, 0.3333, 0.4371], ["N", 0.0, 0.5, 0.4233], ["N", 0.1667, 0.8333, 0.4233], ["N", 0.0, 0.0, 0.4233], ["N", 0.1667, 0.3333, 0.4233], ["N", 0.3333, 0.6667, 0.4233], ["N", 0.3333, 0.1667, 0.4233], ["N", 0.5, 0.5, 0.4233], ["N", 0.6667, 0.8333, 0.4233], ["N", 0.5, 0.0, 0.4233], ["N", 0.6667, 0.3333, 0.4233], ["N", 0.8333, 0.6667, 0.4233], ["N", 0.8333, 0.1667, 0.4233], ["Ga", 0.0, 0.5, 0.3811], ["Ga", 0.1667, 0.8333, 0.3811], ["Ga", 0.0, 0.0, 0.3811], ["Ga", 0.1667, 0.3333, 0.3811], ["Ga", 0.3333, 0.6667, 0.3811], ["Ga", 0.3333, 0.1667, 0.3811], ["Ga", 0.5, 0.5, 0.3811], ["Ga", 0.6667, 0.8333, 0.3811], ["Ga", 0.5, 0.0, 0.3811], ["Ga", 0.6667, 0.3333, 0.3811], ["Ga", 0.8333, 0.6667, 0.3811], ["Ga", 0.8333, 0.1667, 0.3811], ["N", 0.1667, 0.6667, 0.3673], ["N", 0.3333, 1.0, 0.3673], ["N", 0.1667, 0.1667, 0.3673], ["N", 0.3333, 0.5, 0.3673], ["N", 0.5, 0.8333, 0.3673], ["N", 0.5, 0.3333, 0.3673], ["N", 0.6667, 0.6667, 0.3673], ["N", 0.8333, 1.0, 0.3673], ["N", 0.6667, 0.1667, 0.3673], ["N", 0.8333, 0.5, 0.3673], ["N", 0.0, 0.8333, 0.3673], ["N", 1.0, 0.3333, 0.3673], ["H", 0.3333, 1.0, 0.3453], ["H", 0.1667, 0.1667, 0.3453], ["H", 0.3333, 0.5, 0.3453], ["H", 0.5, 0.8333, 0.3453], ["H", 0.6667, 0.6667, 0.3453], ["H", 0.6667, 0.1667, 0.3453], ["H", 0.8333, 0.5, 0.3453], ["H", 0.0, 0.8333, 0.3453], ["H", 1.0, 0.3333, 0.3453], ["Ga", 0.0006, 0.5004, 0.008], ["Ga", 0.1654, 0.8329, 0.003], ["Ga", 0.9995, 0.9992, 0.0041], ["Ga", 0.1697, 0.3366, 0.9988], ["Ga", 0.3375, 0.6683, 0.9991], ["Ga", 0.3336, 0.1697, 0.9999], ["Ga", 0.5039, 0.4953, 0.9957], ["Ga", 0.6656, 0.8327, 0.9974], ["Ga", 0.4984, 0.9979, 0.999], ["Ga", 0.6636, 0.3266, 0.9988], ["Ga", 0.8324, 0.668, 0.0011], ["Ga", 0.8316, 0.1627, 0.9981], ["N", 0.168, 0.6666, 0.0151], ["N", 0.3328, 0.0003, 0.0138], ["N", 0.1658, 0.1694, 0.0143], ["N", 0.3385, 0.5003, 0.0122], ["N", 0.5016, 0.8338, 0.0136], ["N", 0.5037, 0.3348, 0.014], ["N", 0.6647, 0.6654, 0.0125], ["N", 0.8306, 0.9983, 0.0138], ["N", 0.6674, 0.163, 0.0135], ["N", 0.8316, 0.4994, 0.0131], ["N", 0.998, 0.8307, 0.0159], ["N", 0.9989, 0.3313, 0.0133], ["Ga", 0.1691, 0.6682, 0.0573], ["Ga", 0.3347, 0.0013, 0.056], ["Ga", 0.1677, 0.1678, 0.0562], ["Ga", 0.3351, 0.5002, 0.0548], ["Ga", 0.5009, 0.8339, 0.0554], ["Ga", 0.5006, 0.3345, 0.0555], ["Ga", 0.6648, 0.6663, 0.055], ["Ga", 0.8314, 0.9992, 0.0559], ["Ga", 0.6667, 0.1659, 0.0554], ["Ga", 0.8307, 0.4995, 0.0567], ["Ga", 0.9995, 0.8327, 0.0573], ["Ga", 0.9998, 0.3303, 0.0565], ["N", 0.0, 0.5, 0.0698], ["N", 0.1667, 0.8333, 0.0698], ["N", 0.0, 0.0, 0.0698], ["N", 0.1667, 0.3333, 0.0698], ["N", 0.3333, 0.6667, 0.0698], ["N", 0.3333, 0.1667, 0.0698], ["N", 0.5, 0.5, 0.0698], ["N", 0.6667, 0.8333, 0.0698], ["N", 0.5, 0.0, 0.0698], ["N", 0.6667, 0.3333, 0.0698], ["N", 0.8333, 0.6667, 0.0698], ["N", 0.8333, 0.1667, 0.0698], ["Ga", 0.0, 0.5, 0.112], ["Ga", 0.1667, 0.8333, 0.112], ["Ga", 0.0, 0.0, 0.112], ["Ga", 0.1667, 0.3333, 0.112], ["Ga", 0.3333, 0.6667, 0.112], ["Ga", 0.3333, 0.1667, 0.112], ["Ga", 0.5, 0.5, 0.112], ["Ga", 0.6667, 0.8333, 0.112], ["Ga", 0.5, 0.0, 0.112], ["Ga", 0.6667, 0.3333, 0.112], ["Ga", 0.8333, 0.6667, 0.112], ["Ga", 0.8333, 0.1667, 0.112], ["N", 0.1667, 0.6667, 0.1258], ["N", 0.3333, 1.0, 0.1258], ["N", 0.1667, 0.1667, 0.1258], ["N", 0.3333, 0.5, 0.1258], ["N", 0.5, 0.8333, 0.1258], ["N", 0.5, 0.3333, 0.1258], ["N", 0.6667, 0.6667, 0.1258], ["N", 0.8333, 1.0, 0.1258], ["N", 0.6667, 0.1667, 0.1258], ["N", 0.8333, 0.5, 0.1258], ["N", 0.0, 0.8333, 0.1258], ["N", 1.0, 0.3333, 0.1258], ["Ga", 0.1667, 0.6667, 0.1681], ["Ga", 0.3333, 1.0, 0.1681], ["Ga", 0.1667, 0.1667, 0.1681], ["Ga", 0.3333, 0.5, 0.1681], ["Ga", 0.5, 0.8333, 0.1681], ["Ga", 0.5, 0.3333, 0.1681], ["Ga", 0.6667, 0.6667, 0.1681], ["Ga", 0.8333, 1.0, 0.1681], ["Ga", 0.6667, 0.1667, 0.1681], ["Ga", 0.8333, 0.5, 0.1681], ["Ga", 0.0, 0.8333, 0.1681], ["Ga", 1.0, 0.3333, 0.1681], ["N", 0.0, 0.5, 0.1819], ["N", 0.1667, 0.8333, 0.1819], ["N", 0.0, 0.0, 0.1819], ["N", 0.1667, 0.3333, 0.1819], ["N", 0.3333, 0.6667, 0.1819], ["N", 0.3333, 0.1667, 0.1819], ["N", 0.5, 0.5, 0.1819], ["N", 0.6667, 0.8333, 0.1819], ["N", 0.5, 0.0, 0.1819], ["N", 0.6667, 0.3333, 0.1819], ["N", 0.8333, 0.6667, 0.1819], ["N", 0.8333, 0.1667, 0.1819], ["Ga", 0.0, 0.5, 0.2241], ["Ga", 0.1667, 0.8333, 0.2241], ["Ga", 0.0, 0.0, 0.2241], ["Ga", 0.1667, 0.3333, 0.2241], ["Ga", 0.3333, 0.6667, 0.2241], ["Ga", 0.3333, 0.1667, 0.2241], ["Ga", 0.5, 0.5, 0.2241], ["Ga", 0.6667, 0.8333, 0.2241], ["Ga", 0.5, 0.0, 0.2241], ["Ga", 0.6667, 0.3333, 0.2241], ["Ga", 0.8333, 0.6667, 0.2241], ["Ga", 0.8333, 0.1667, 0.2241], ["N", 0.1667, 0.6667, 0.2379], ["N", 0.3333, 1.0, 0.2379], ["N", 0.1667, 0.1667, 0.2379], ["N", 0.3333, 0.5, 0.2379], ["N", 0.5, 0.8333, 0.2379], ["N", 0.5, 0.3333, 0.2379], ["N", 0.6667, 0.6667, 0.2379], ["N", 0.8333, 1.0, 0.2379], ["N", 0.6667, 0.1667, 0.2379], ["N", 0.8333, 0.5, 0.2379], ["N", 0.0, 0.8333, 0.2379], ["N", 1.0, 0.3333, 0.2379], ["H", 0.3333, 1.0, 0.2599], ["H", 0.1667, 0.1667, 0.2599], ["H", 0.3333, 0.5, 0.2599], ["H", 0.5, 0.8333, 0.2599], ["H", 0.6667, 0.6667, 0.2599], ["H", 0.6667, 0.1667, 0.2599], ["H", 0.8333, 0.5, 0.2599], ["H", 0.0, 0.8333, 0.2599], ["H", 1.0, 0.3333, 0.2599], ["Mg", 0.976, 0.0022, 0.7026], ["Mg", 0.3412, 0.7333, 0.8822], ["O", 0.3001, 0.8403, 0.8542], ["O", 0.0216, 0.1087, 0.8451], ["Mg", 0.8472, 0.4592, 0.8264], ["Mg", 0.5563, 0.2128, 0.7702], ["O", 0.104, 0.7025, 0.7424], ["Si", 0.4068, 0.9202, 0.7663], ["O", 0.0481, 0.5868, 0.8163], ["Mg", 0.6726, 0.3838, 0.7172], ["O", 0.1509, 0.142, 0.9165], ["Si", 0.028, 0.0355, 0.7646], ["O", 0.5045, 0.4912, 0.8009], ["O", 0.5281, 0.4947, 0.9556], ["O", 0.6159, 0.9226, 0.8524], ["O", 0.3142, 0.6546, 0.6421], ["Mg", 0.6678, 0.6773, 0.9393], ["Mg", 0.0801, 0.718, 0.7845], ["Mg", 0.1831, 0.8776, 0.7216], ["O", 0.4752, 0.3295, 0.7504], ["Si", 0.8397, 0.4905, 0.6587], ["O", 0.5044, 0.5129, 0.645], ["O", 0.3742, 0.3635, 0.8614], ["Mg", 0.5095, 0.6612, 0.7845], ["Mg", 0.5843, 0.7367, 0.8417], ["O", 0.663, 0.8554, 0.6458], ["Mg", 0.7066, 0.3098, 0.8787], ["Mg", 0.0178, 0.1487, 0.9442], ["O", 0.1762, 0.4922, 0.6925], ["O", 0.1911, 0.6595, 0.9111], ["Si", 0.6098, 0.0115, 0.8791], ["O", 0.0146, 0.0106, 0.6462], ["O", 0.8424, 0.1519, 0.958], ["Mg", 0.5521, 0.0791, 0.7123], ["Mg", 0.186, 0.6909, 0.6614], ["Si", 0.0968, 0.3391, 0.7638], ["Si", 0.1632, 0.0097, 0.9061], ["O", 0.3436, 0.1935, 0.9618], ["O", 0.8047, 0.1402, 0.647], ["Si", 0.7792, 0.6275, 0.8712], ["O", 0.851, 0.6998, 0.96], ["Mg", 0.3342, 0.008, 0.6674], ["Mg", 0.5186, 0.3739, 0.8325], ["Mg", 0.1031, 0.7568, 0.8436], ["Mg", 0.8038, 0.7117, 0.7305], ["O", 0.6666, 0.3402, 0.8022], ["O", 0.2829, 0.8263, 0.6928], ["O", 0.4846, 0.1891, 0.6932], ["O", 0.7659, 0.744, 0.852], ["Mg", 0.2364, 0.009, 0.8018], ["O", 0.0584, 0.8522, 0.8137], ["O", 0.8535, 0.6392, 0.6459], ["Mg", 0.6278, 0.9644, 0.9378], ["Mg", 0.2237, 0.5255, 0.9353], ["O", 0.7988, 0.1237, 0.7969], ["O", 0.9164, 0.9698, 0.7911], ["Mg", 0.3459, 0.1795, 0.7218], ["Si", 0.1818, 0.358, 0.7059], ["O", 0.9837, 0.3834, 0.7553], ["O", 0.1757, 0.3727, 0.794], ["O", 0.1942, 0.1063, 0.7695], ["Mg", 0.9915, 0.3092, 0.6623], ["O", 0.1754, 0.4331, 0.8571], ["O", 0.3899, 0.6819, 0.8125], ["O", 0.4348, 0.6309, 0.8703], ["O", 0.8374, 0.8065, 0.6916], ["O", 0.3139, 0.6796, 0.9613], ["Mg", 0.3217, 0.323, 0.9367], ["Mg", 0.1854, 0.1732, 0.6627], ["O", 0.6812, 0.2276, 0.738], ["O", 0.5222, 0.0015, 0.6453], ["O", 0.0209, 0.8613, 0.9169], ["O", 0.1615, 0.3392, 0.9589], ["Mg", 0.9836, 0.833, 0.6611], ["O", 0.8363, 0.3018, 0.8475], ["O", 0.9797, 0.4861, 0.6447], ["Mg", 0.3466, 0.5252, 0.6633], ["O", 0.7377, 0.9728, 0.7518], ["O", 0.4358, 0.8105, 0.7482], ["O", 0.5509, 0.2578, 0.9069], ["O", 0.6444, 0.9842, 0.6936], ["O", 0.6596, 0.8303, 0.8028], ["Si", 0.3217, 0.4653, 0.8742], ["O", 0.8596, 0.4703, 0.6925], ["Mg", 0.3143, 0.6918, 0.7145], ["O", 0.1288, 0.8185, 0.9632], ["O", 0.4871, 0.9925, 0.9591], ["Mg", 0.464, 0.1453, 0.9406], ["Mg", 0.9864, 0.2589, 0.8492], ["Mg", 0.9503, 0.5204, 0.7336], ["Mg", 0.4285, 0.8662, 0.8229], ["Mg", 0.7821, 0.2596, 0.9341], ["O", 0.294, 0.992, 0.918], ["O", 0.6692, 0.3086, 0.9601], ["O", 0.7179, 0.6088, 0.9042], ["O", 0.1767, 0.0287, 0.6967], ["O", 0.0096, 0.1708, 0.755], ["O", 0.9764, 0.915, 0.7404], ["O", 0.4709, 0.6567, 0.6989], ["O", 0.6927, 0.3668, 0.6448], ["Mg", 0.6393, 0.4905, 0.7739], ["Mg", 0.6813, 0.1687, 0.8215], ["O", 0.6133, 0.6592, 0.7484], ["O", 0.4854, 0.9059, 0.902], ["O", 0.1669, 0.3328, 0.6445], ["Si", 0.6577, 0.9929, 0.6587], ["O", 0.35, 0.1922, 0.8179], ["Mg", 0.9999, 0.6011, 0.9033], ["Mg", 0.3734, 0.0201, 0.8776], ["Si", 0.0002, 0.8396, 0.9516], ["O", 0.7021, 0.472, 0.8549], ["O", 0.3146, 0.3419, 0.6951], ["O", 0.0402, 0.215, 0.6962], ["Mg", 0.6665, 0.4314, 0.9281], ["Mg", 0.9344, 0.9143, 0.8326], ["Mg", 0.4859, 0.5044, 0.7215], ["O", 0.5643, 0.1131, 0.8605], ["O", 0.619, 0.4997, 0.6948], ["Mg", 0.5108, 0.3447, 0.6656], ["O", 0.1572, 0.838, 0.6446], ["O", 0.6622, 0.8307, 0.9575], ["O", 0.8425, 0.425, 0.9117], ["O", 0.3479, 0.1755, 0.6443], ["Mg", 0.2012, 0.535, 0.8197], ["O", 0.385, 0.0196, 0.7426], ["O", 0.945, 0.6679, 0.8702], ["Mg", 0.8147, 0.1847, 0.7548], ["Mg", 0.2984, 0.8287, 0.9393], ["Mg", 0.2185, 0.1794, 0.8504], ["O", 0.9991, 0.9778, 0.964], ["Mg", 0.6039, 0.8226, 0.7259], ["O", 0.2788, 0.8583, 0.7891], ["Mg", 0.3347, 0.3115, 0.7868], ["Si", 0.7654, 0.9698, 0.7864], ["O", 0.2956, 0.4428, 0.9088], ["O", 0.7319, 0.1031, 0.9029], ["Mg", 0.6479, 0.6713, 0.6727], ["O", 0.1914, 0.0136, 0.8716], ["O", 0.7949, 0.5425, 0.7473], ["O", 0.5256, 0.029, 0.7896], ["O", 0.2267, 0.4014, 0.74]]}, "structure_after_r2scan": {"lattice_angstrom": [[9.567, 5.524, 0.0], [-9.567, 5.524, 0.0], [0.0, 0.0, 46.361]], "sites_fractional": [["Ga", 0.0001, 0.5001, 0.6033], ["Ga", 0.1647, 0.8364, 0.6053], ["Ga", 0.0007, 0.005, 0.6066], ["Ga", 0.1694, 0.3355, 0.6051], ["Ga", 0.3326, 0.6674, 0.6043], ["Ga", 0.3344, 0.1692, 0.6052], ["Ga", 0.4996, 0.5031, 0.606], ["Ga", 0.6658, 0.8355, 0.6057], ["Ga", 0.5001, 0.9992, 0.6051], ["Ga", 0.6672, 0.3354, 0.6047], ["Ga", 0.8346, 0.6638, 0.6046], ["Ga", 0.8283, 0.163, 0.6058], ["N", 0.1639, 0.6685, 0.591], ["N", 0.3346, 0.001, 0.5918], ["N", 0.1675, 0.168, 0.5911], ["N", 0.3341, 0.5009, 0.5906], ["N", 0.5005, 0.8341, 0.5908], ["N", 0.5021, 0.3369, 0.5916], ["N", 0.6697, 0.6698, 0.5926], ["N", 0.8329, 0.0011, 0.5916], ["N", 0.666, 0.1684, 0.5916], ["N", 0.8336, 0.4997, 0.5903], ["N", 0.9969, 0.8346, 0.5919], ["N", 0.9969, 0.3305, 0.5922], ["Ga", 0.1666, 0.6674, 0.5491], ["Ga", 0.3337, 0.0002, 0.5495], ["Ga", 0.1667, 0.1667, 0.5494], ["Ga", 0.3335, 0.4999, 0.5492], ["Ga", 0.5002, 0.8335, 0.5492], ["Ga", 0.5, 0.3339, 0.5495], ["Ga", 0.6669, 0.6672, 0.5498], ["Ga", 0.8336, 0.0001, 0.5496], ["Ga", 0.6667, 0.1669, 0.5494], ["Ga", 0.8332, 0.5, 0.5486], ["Ga", 0.9996, 0.8339, 0.5496], ["Ga", 0.9996, 0.3323, 0.5495], ["N", 0.0, 0.5, 0.5354], ["N", 0.1667, 0.8333, 0.5354], ["N", 0.0, 0.0, 0.5354], ["N", 0.1667, 0.3333, 0.5354], ["N", 0.3333, 0.6667, 0.5354], ["N", 0.3333, 0.1667, 0.5354], ["N", 0.5, 0.5, 0.5354], ["N", 0.6667, 0.8333, 0.5354], ["N", 0.5, 0.0, 0.5354], ["N", 0.6667, 0.3333, 0.5354], ["N", 0.8333, 0.6667, 0.5354], ["N", 0.8333, 0.1667, 0.5354], ["Ga", 0.0, 0.5, 0.4932], ["Ga", 0.1667, 0.8333, 0.4932], ["Ga", 0.0, 0.0, 0.4932], ["Ga", 0.1667, 0.3333, 0.4932], ["Ga", 0.3333, 0.6667, 0.4932], ["Ga", 0.3333, 0.1667, 0.4932], ["Ga", 0.5, 0.5, 0.4932], ["Ga", 0.6667, 0.8333, 0.4932], ["Ga", 0.5, 0.0, 0.4932], ["Ga", 0.6667, 0.3333, 0.4932], ["Ga", 0.8333, 0.6667, 0.4932], ["Ga", 0.8333, 0.1667, 0.4932], ["N", 0.1667, 0.6667, 0.4793], ["N", 0.3333, 1.0, 0.4793], ["N", 0.1667, 0.1667, 0.4793], ["N", 0.3333, 0.5, 0.4793], ["N", 0.5, 0.8333, 0.4793], ["N", 0.5, 0.3333, 0.4793], ["N", 0.6667, 0.6667, 0.4793], ["N", 0.8333, 1.0, 0.4793], ["N", 0.6667, 0.1667, 0.4793], ["N", 0.8333, 0.5, 0.4793], ["N", 0.0, 0.8333, 0.4793], ["N", 1.0, 0.3333, 0.4793], ["Ga", 0.1667, 0.6667, 0.4371], ["Ga", 0.3333, 1.0, 0.4371], ["Ga", 0.1667, 0.1667, 0.4371], ["Ga", 0.3333, 0.5, 0.4371], ["Ga", 0.5, 0.8333, 0.4371], ["Ga", 0.5, 0.3333, 0.4371], ["Ga", 0.6667, 0.6667, 0.4371], ["Ga", 0.8333, 1.0, 0.4371], ["Ga", 0.6667, 0.1667, 0.4371], ["Ga", 0.8333, 0.5, 0.4371], ["Ga", 0.0, 0.8333, 0.4371], ["Ga", 1.0, 0.3333, 0.4371], ["N", 0.0, 0.5, 0.4233], ["N", 0.1667, 0.8333, 0.4233], ["N", 0.0, 0.0, 0.4233], ["N", 0.1667, 0.3333, 0.4233], ["N", 0.3333, 0.6667, 0.4233], ["N", 0.3333, 0.1667, 0.4233], ["N", 0.5, 0.5, 0.4233], ["N", 0.6667, 0.8333, 0.4233], ["N", 0.5, 0.0, 0.4233], ["N", 0.6667, 0.3333, 0.4233], ["N", 0.8333, 0.6667, 0.4233], ["N", 0.8333, 0.1667, 0.4233], ["Ga", 0.0, 0.5, 0.3811], ["Ga", 0.1667, 0.8333, 0.3811], ["Ga", 0.0, 0.0, 0.3811], ["Ga", 0.1667, 0.3333, 0.3811], ["Ga", 0.3333, 0.6667, 0.3811], ["Ga", 0.3333, 0.1667, 0.3811], ["Ga", 0.5, 0.5, 0.3811], ["Ga", 0.6667, 0.8333, 0.3811], ["Ga", 0.5, 0.0, 0.3811], ["Ga", 0.6667, 0.3333, 0.3811], ["Ga", 0.8333, 0.6667, 0.3811], ["Ga", 0.8333, 0.1667, 0.3811], ["N", 0.1667, 0.6667, 0.3673], ["N", 0.3333, 1.0, 0.3673], ["N", 0.1667, 0.1667, 0.3673], ["N", 0.3333, 0.5, 0.3673], ["N", 0.5, 0.8333, 0.3673], ["N", 0.5, 0.3333, 0.3673], ["N", 0.6667, 0.6667, 0.3673], ["N", 0.8333, 1.0, 0.3673], ["N", 0.6667, 0.1667, 0.3673], ["N", 0.8333, 0.5, 0.3673], ["N", 0.0, 0.8333, 0.3673], ["N", 1.0, 0.3333, 0.3673], ["H", 0.3333, 1.0, 0.3453], ["H", 0.1667, 0.1667, 0.3453], ["H", 0.3333, 0.5, 0.3453], ["H", 0.5, 0.8333, 0.3453], ["H", 0.6667, 0.6667, 0.3453], ["H", 0.6667, 0.1667, 0.3453], ["H", 0.8333, 0.5, 0.3453], ["H", 0.0, 0.8333, 0.3453], ["H", 1.0, 0.3333, 0.3453], ["Ga", 0.0009, 0.5005, 0.0075], ["Ga", 0.1652, 0.8326, 0.0025], ["Ga", 0.9997, 0.9989, 0.0039], ["Ga", 0.1701, 0.3366, 0.9987], ["Ga", 0.3375, 0.6682, 0.999], ["Ga", 0.3337, 0.1694, 0.9997], ["Ga", 0.5041, 0.495, 0.9957], ["Ga", 0.6656, 0.832, 0.9973], ["Ga", 0.4984, 0.9974, 0.9988], ["Ga", 0.6633, 0.3257, 0.9985], ["Ga", 0.8326, 0.6682, 0.0009], ["Ga", 0.8323, 0.1627, 0.9982], ["N", 0.1681, 0.6668, 0.015], ["N", 0.3328, 0.9999, 0.0137], ["N", 0.1661, 0.1692, 0.0143], ["N", 0.3387, 0.5003, 0.0122], ["N", 0.5021, 0.8338, 0.0135], ["N", 0.5038, 0.3343, 0.0139], ["N", 0.6651, 0.6653, 0.0125], ["N", 0.8308, 0.9977, 0.0138], ["N", 0.6676, 0.1626, 0.0134], ["N", 0.8316, 0.4992, 0.0129], ["N", 0.9984, 0.8307, 0.0159], ["N", 0.9997, 0.3318, 0.0134], ["Ga", 0.1691, 0.6683, 0.0571], ["Ga", 0.3346, 0.0013, 0.0557], ["Ga", 0.1677, 0.1678, 0.056], ["Ga", 0.3352, 0.5002, 0.0547], ["Ga", 0.501, 0.834, 0.0552], ["Ga", 0.5007, 0.3345, 0.0553], ["Ga", 0.6648, 0.6663, 0.0549], ["Ga", 0.8313, 0.9991, 0.0557], ["Ga", 0.6665, 0.1657, 0.0552], ["Ga", 0.8306, 0.4995, 0.0563], ["Ga", 0.9995, 0.8327, 0.0572], ["Ga", 0.9999, 0.3305, 0.0563], ["N", 0.0, 0.5, 0.0698], ["N", 0.1667, 0.8333, 0.0698], ["N", 0.0, 0.0, 0.0698], ["N", 0.1667, 0.3333, 0.0698], ["N", 0.3333, 0.6667, 0.0698], ["N", 0.3333, 0.1667, 0.0698], ["N", 0.5, 0.5, 0.0698], ["N", 0.6667, 0.8333, 0.0698], ["N", 0.5, 0.0, 0.0698], ["N", 0.6667, 0.3333, 0.0698], ["N", 0.8333, 0.6667, 0.0698], ["N", 0.8333, 0.1667, 0.0698], ["Ga", 0.0, 0.5, 0.112], ["Ga", 0.1667, 0.8333, 0.112], ["Ga", 0.0, 0.0, 0.112], ["Ga", 0.1667, 0.3333, 0.112], ["Ga", 0.3333, 0.6667, 0.112], ["Ga", 0.3333, 0.1667, 0.112], ["Ga", 0.5, 0.5, 0.112], ["Ga", 0.6667, 0.8333, 0.112], ["Ga", 0.5, 0.0, 0.112], ["Ga", 0.6667, 0.3333, 0.112], ["Ga", 0.8333, 0.6667, 0.112], ["Ga", 0.8333, 0.1667, 0.112], ["N", 0.1667, 0.6667, 0.1258], ["N", 0.3333, 1.0, 0.1258], ["N", 0.1667, 0.1667, 0.1258], ["N", 0.3333, 0.5, 0.1258], ["N", 0.5, 0.8333, 0.1258], ["N", 0.5, 0.3333, 0.1258], ["N", 0.6667, 0.6667, 0.1258], ["N", 0.8333, 1.0, 0.1258], ["N", 0.6667, 0.1667, 0.1258], ["N", 0.8333, 0.5, 0.1258], ["N", 0.0, 0.8333, 0.1258], ["N", 1.0, 0.3333, 0.1258], ["Ga", 0.1667, 0.6667, 0.1681], ["Ga", 0.3333, 1.0, 0.1681], ["Ga", 0.1667, 0.1667, 0.1681], ["Ga", 0.3333, 0.5, 0.1681], ["Ga", 0.5, 0.8333, 0.1681], ["Ga", 0.5, 0.3333, 0.1681], ["Ga", 0.6667, 0.6667, 0.1681], ["Ga", 0.8333, 1.0, 0.1681], ["Ga", 0.6667, 0.1667, 0.1681], ["Ga", 0.8333, 0.5, 0.1681], ["Ga", 0.0, 0.8333, 0.1681], ["Ga", 1.0, 0.3333, 0.1681], ["N", 0.0, 0.5, 0.1819], ["N", 0.1667, 0.8333, 0.1819], ["N", 0.0, 0.0, 0.1819], ["N", 0.1667, 0.3333, 0.1819], ["N", 0.3333, 0.6667, 0.1819], ["N", 0.3333, 0.1667, 0.1819], ["N", 0.5, 0.5, 0.1819], ["N", 0.6667, 0.8333, 0.1819], ["N", 0.5, 0.0, 0.1819], ["N", 0.6667, 0.3333, 0.1819], ["N", 0.8333, 0.6667, 0.1819], ["N", 0.8333, 0.1667, 0.1819], ["Ga", 0.0, 0.5, 0.2241], ["Ga", 0.1667, 0.8333, 0.2241], ["Ga", 0.0, 0.0, 0.2241], ["Ga", 0.1667, 0.3333, 0.2241], ["Ga", 0.3333, 0.6667, 0.2241], ["Ga", 0.3333, 0.1667, 0.2241], ["Ga", 0.5, 0.5, 0.2241], ["Ga", 0.6667, 0.8333, 0.2241], ["Ga", 0.5, 0.0, 0.2241], ["Ga", 0.6667, 0.3333, 0.2241], ["Ga", 0.8333, 0.6667, 0.2241], ["Ga", 0.8333, 0.1667, 0.2241], ["N", 0.1667, 0.6667, 0.2379], ["N", 0.3333, 1.0, 0.2379], ["N", 0.1667, 0.1667, 0.2379], ["N", 0.3333, 0.5, 0.2379], ["N", 0.5, 0.8333, 0.2379], ["N", 0.5, 0.3333, 0.2379], ["N", 0.6667, 0.6667, 0.2379], ["N", 0.8333, 1.0, 0.2379], ["N", 0.6667, 0.1667, 0.2379], ["N", 0.8333, 0.5, 0.2379], ["N", 0.0, 0.8333, 0.2379], ["N", 1.0, 0.3333, 0.2379], ["H", 0.3333, 1.0, 0.2599], ["H", 0.1667, 0.1667, 0.2599], ["H", 0.3333, 0.5, 0.2599], ["H", 0.5, 0.8333, 0.2599], ["H", 0.6667, 0.6667, 0.2599], ["H", 0.6667, 0.1667, 0.2599], ["H", 0.8333, 0.5, 0.2599], ["H", 0.0, 0.8333, 0.2599], ["H", 1.0, 0.3333, 0.2599], ["Mg", 0.9742, 0.0024, 0.7045], ["Mg", 0.3381, 0.7292, 0.8817], ["O", 0.2973, 0.8366, 0.8538], ["O", 0.0205, 0.1046, 0.8443], ["Mg", 0.8456, 0.454, 0.8259], ["Mg", 0.5561, 0.2112, 0.77], ["O", 0.1143, 0.6944, 0.7415], ["Si", 0.4067, 0.9207, 0.7666], ["O", 0.0464, 0.5808, 0.8157], ["Mg", 0.6712, 0.3825, 0.7175], ["O", 0.1518, 0.1412, 0.9163], ["Si", 0.0309, 0.0277, 0.765], ["O", 0.5046, 0.4883, 0.801], ["O", 0.5278, 0.493, 0.9559], ["O", 0.6135, 0.9165, 0.8527], ["O", 0.3121, 0.6551, 0.6424], ["Mg", 0.6672, 0.6739, 0.939], ["Mg", 0.0809, 0.7125, 0.7838], ["Mg", 0.1768, 0.877, 0.7228], ["O", 0.4768, 0.3296, 0.7503], ["Si", 0.8376, 0.4912, 0.6588], ["O", 0.5032, 0.5149, 0.6453], ["O", 0.3733, 0.3616, 0.8613], ["Mg", 0.5097, 0.6579, 0.7846], ["Mg", 0.5844, 0.7325, 0.8417], ["O", 0.6633, 0.8564, 0.6459], ["Mg", 0.7042, 0.3039, 0.8783], ["Mg", 0.0189, 0.1489, 0.9437], ["O", 0.1701, 0.4908, 0.6932], ["O", 0.1896, 0.6543, 0.911], ["Si", 0.6068, 0.0061, 0.8791], ["O", 0.0139, 0.0106, 0.6458], ["O", 0.8457, 0.152, 0.9584], ["Mg", 0.5472, 0.0758, 0.7121], ["Mg", 0.1896, 0.6966, 0.6624], ["Si", 0.094, 0.3294, 0.7637], ["Si", 0.1611, 0.0075, 0.9056], ["O", 0.3436, 0.1916, 0.9617], ["O", 0.8044, 0.1411, 0.6472], ["Si", 0.7794, 0.6236, 0.8712], ["O", 0.8505, 0.7002, 0.9601], ["Mg", 0.3297, 0.0111, 0.6684], ["Mg", 0.5188, 0.3721, 0.8327], ["Mg", 0.1001, 0.7501, 0.8429], ["Mg", 0.8025, 0.7085, 0.7308], ["O", 0.6673, 0.338, 0.8018], ["O", 0.2824, 0.8318, 0.6937], ["O", 0.4821, 0.1891, 0.6934], ["O", 0.7657, 0.7396, 0.8521], ["Mg", 0.2368, 0.0045, 0.8031], ["O", 0.0557, 0.8461, 0.8132], ["O", 0.8532, 0.6412, 0.6463], ["Mg", 0.621, 0.9557, 0.9372], ["Mg", 0.2258, 0.5237, 0.9352], ["O", 0.8002, 0.1196, 0.7962], ["O", 0.9152, 0.9624, 0.7906], ["Mg", 0.3451, 0.1782, 0.7225], ["Si", 0.181, 0.359, 0.7061], ["O", 0.9813, 0.3733, 0.7545], ["O", 0.1704, 0.3635, 0.7942], ["O", 0.1966, 0.1015, 0.7705], ["Mg", 0.9909, 0.3134, 0.6632], ["O", 0.1731, 0.429, 0.8569], ["O", 0.3885, 0.6766, 0.8122], ["O", 0.433, 0.628, 0.8702], ["O", 0.8362, 0.8077, 0.6923], ["O", 0.3128, 0.6784, 0.9613], ["Mg", 0.3228, 0.3211, 0.9362], ["Mg", 0.1805, 0.1743, 0.6633], ["O", 0.6793, 0.2242, 0.7376], ["O", 0.5223, 0.0014, 0.6452], ["O", 0.0178, 0.8617, 0.9167], ["O", 0.1631, 0.3386, 0.9589], ["Mg", 0.9837, 0.8359, 0.6619], ["O", 0.8345, 0.2966, 0.847], ["O", 0.9756, 0.4851, 0.6445], ["Mg", 0.3463, 0.5281, 0.6642], ["O", 0.7396, 0.9678, 0.7511], ["O", 0.4366, 0.8125, 0.7484], ["O", 0.5473, 0.2538, 0.9065], ["O", 0.6434, 0.9847, 0.6935], ["O", 0.6587, 0.8279, 0.8027], ["Si", 0.3199, 0.4624, 0.8739], ["O", 0.8584, 0.4694, 0.6924], ["Mg", 0.3005, 0.6912, 0.7171], ["O", 0.1273, 0.8168, 0.9629], ["O", 0.4855, 0.9898, 0.959], ["Mg", 0.4607, 0.1409, 0.9401], ["Mg", 0.9857, 0.255, 0.8469], ["Mg", 0.9511, 0.5143, 0.7334], ["Mg", 0.428, 0.8607, 0.8228], ["Mg", 0.7797, 0.2527, 0.934], ["O", 0.291, 0.9884, 0.9176], ["O", 0.669, 0.3058, 0.9599], ["O", 0.7181, 0.6052, 0.9042], ["O", 0.1741, 0.0305, 0.6969], ["O", 0.0118, 0.1614, 0.7543], ["O", 0.9861, 0.9066, 0.741], ["O", 0.4646, 0.6546, 0.6996], ["O", 0.6898, 0.369, 0.6449], ["Mg", 0.6417, 0.4894, 0.7742], ["Mg", 0.681, 0.1644, 0.8208], ["O", 0.6136, 0.6575, 0.7485], ["O", 0.4808, 0.9006, 0.9019], ["O", 0.164, 0.3342, 0.6445], ["Si", 0.6579, 0.9938, 0.6588], ["O", 0.3514, 0.1891, 0.8185], ["Mg", 0.9988, 0.5882, 0.902], ["Mg", 0.3703, 0.0164, 0.8768], ["Si", 0.9995, 0.8392, 0.9512], ["O", 0.7026, 0.4684, 0.855], ["O", 0.3143, 0.3456, 0.6946], ["O", 0.0405, 0.2148, 0.6962], ["Mg", 0.6661, 0.4268, 0.9275], ["Mg", 0.9333, 0.9095, 0.8325], ["Mg", 0.4845, 0.5037, 0.7219], ["O", 0.5628, 0.1082, 0.8605], ["O", 0.6192, 0.5001, 0.6952], ["Mg", 0.5075, 0.3456, 0.6662], ["O", 0.1566, 0.8395, 0.6449], ["O", 0.66, 0.8266, 0.9576], ["O", 0.8403, 0.4168, 0.9114], ["O", 0.3439, 0.1774, 0.6445], ["Mg", 0.2003, 0.5301, 0.8191], ["O", 0.3834, 0.0198, 0.7431], ["O", 0.9451, 0.6634, 0.8703], ["Mg", 0.8111, 0.1781, 0.7539], ["Mg", 0.2952, 0.825, 0.9386], ["Mg", 0.217, 0.1781, 0.8501], ["O", 0.0005, 0.9781, 0.964], ["Mg", 0.5989, 0.8185, 0.7259], ["O", 0.278, 0.8552, 0.7892], ["Mg", 0.3358, 0.3078, 0.7872], ["Si", 0.7659, 0.965, 0.7858], ["O", 0.2943, 0.4398, 0.9085], ["O", 0.7277, 0.0964, 0.9032], ["Mg", 0.6469, 0.6714, 0.6733], ["O", 0.1887, 0.0115, 0.8712], ["O", 0.7987, 0.5418, 0.7474], ["O", 0.5261, 0.0283, 0.7898], ["O", 0.2256, 0.3972, 0.7403]]}, "definitions": "The barrier for holes is the channel's valence edge less the insulator's, and that for electrons is the insulator's conduction edge less the channel's. By our own rule, the glass's valence edge passes over one filled level for every 20 anions, which in oxides usually puts it 0.2 to 0.7 eV under the highest, and with nitrogen can put it further. Its conduction edge passes over up to as many empty levels that are spread over fewer than ten atoms.", "run_times": ["r²SCAN and HSE06 on the channel's crystal (4 atoms): 11 s on 16 vCPUs (Intel Xeon).", "melt, quench and vibrations of the glass with PET-MAD, 6 runs (132 atoms): 2,830 to 3,625 s each on 4 vCPUs (AMD EPYC).", "r²SCAN relaxation of the glass in the DFT code, 6 runs (132 atoms): 139 to 285 s each on 16 vCPUs (AMD EPYC, Intel Xeon).", "levels of the glass in the DFT code, once with HSE06 and twice with dielectric-dependent PBE0, 6 runs (132 atoms): 309 to 537 s each on 16 vCPUs (AMD EPYC, Intel Xeon).", "melt and quench of the insulator on the channel with PET-MAD, 10 runs (309 atoms): 783 to 2,295 s each on 16 vCPUs (AMD EPYC, Intel Xeon).", "r²SCAN relaxation of the stack in the DFT code, 10 runs (399 atoms): 324 to 617 s each on 16 vCPUs (AMD EPYC, Intel Xeon)."]}